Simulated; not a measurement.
{"formula": "KCa4(BO3)3", "space_group": "Ama2", "property": "point defect", "of": {"defect": "interstitial H"}, "method": {"name": "r²SCAN supercell at one k-point, searched from several starting structures in PBEsol, corrected for its size, and set against HSE06's band edges", "program": "VASP 6.6.1, with our DFT code for the band edges and the permittivity, and pydefect 0.10.1 for the correction", "known_error": "Hydrogen's levels were 0.07 eV from measured ones on average in eight semiconductors, though in wide gaps it came out deep where a shallow state is also seen; formation energies were 0.5 eV off for Schottky and Frenkel pairs, nearly all in halides, and a like calculation of neutral oxygen vacancies was 0.8 eV off."}, "notes": ["Charges from +1 to −1 were calculated, in a supercell of 102 atoms whose images lie 10.6 Å apart. There, at one mean-value k-point, away from Γ, VASP relaxed eleven defect structures with PBEsol, and then, with r²SCAN, the best at each charge that the defect held. A relaxation stops, often at its first step in the second functional, once it is predicted to gain under 4 meV more in the first or 8 meV in the second, and that gain is counted. One that runs out of steps may have up to 50 meV left. The size correction (after Kumagai and Oba) uses a static permittivity of 9 to 25 by axis.", "Only its likeliest places were calculated, so a lower one may have been missed. Only the nearest neighbours are listed, so longer bonds may be left out. HSE06 often makes so wide a gap too narrow, by a few tenths of an eV or, in the widest, by over 2 eV, so levels may lie further from one edge or both than is given, and one just inside the true gap may be missed. The edges' error also passes into the formation energies of charged states, and of those with a shallow or localised carrier.", "The remaining notes are on the crystal's structure and ground state.", "The gap in r²SCAN is typically 20 to 30% too narrow, by our tests."], "values": {"host_band_gap_eV": 6.49, "stable_charges": [1, -1], "transition_levels": [{"charges": "+1/-1", "above_valence_band_eV": 3.76, "below_conduction_band_eV": 2.73}], "formation_energy_with_fermi_level_at_valence_band_top_eV": {"+1": -1.89, "-1": 5.63}, "formation_energy_with_fermi_level_in_mid_gap_eV": 1.35, "growth_for_these_energies": {"favours_the_defect": "most", "chemical_potentials_from_elements_at_0_K_eV": {"H": -0.71}, "in_equilibrium_with": ["H₂ gas at 1000 K and 1 bar"]}}, "structure": {"cell": {"a": 10.602, "b": 11.477, "c": 6.508}, "sites": [["K", "4b", 0.25, 0.0812, 0.0005], ["Ca", "4a", 0, 0, 0.469], ["Ca", "4b", 0.25, 0.3468, 0.2413], ["Ca", "8c", 0.0288, 0.2866, 0.6102], ["B", "4a", 0, 0, 0.8963], ["B", "4b", 0.25, 0.1211, 0.4438], ["B", "4b", 0.25, 0.3267, 0.8184], ["O", "4a", 0, 0, 0.1063], ["O", "4b", 0.25, 0.0342, 0.586], ["O", "4b", 0.25, 0.3523, 0.6134], ["O", "8c", 0.0264, 0.3983, 0.2909], ["O", "8c", 0.1376, 0.1657, 0.3636], ["O", "8c", 0.1379, 0.3087, 0.924]], "relaxed_in": "r²SCAN", "starting_structure": "a measured one from the Crystallography Open Database"}, "ground_state": {"method": "r²SCAN", "program": "our DFT code", "energy_above_hull_meV_per_atom": 0, "magnetic_order": "none"}, "notes_on_the_results": {"notes": ["Aligned by the mean electrostatic potential, HSE06's valence-band top lies 0.81 eV below r²SCAN's, and its conduction-band bottom 0.26 eV above r²SCAN's, whose gap is 5.42 eV with the supercell's settings. Unless it is said below, a deep level stays put while those edges move, so its depth changes by that edge's shift.", "The level (+1/−1) takes more than one electron at once (negative U), and there the charge 0 lies 1.45 eV higher.", "At a charge of +1, it has 1 O at 1.00 Å. At a charge of −1, it has 1 B at 1.28 Å.", "With the Fermi level at the valence-band top, the formation energy is 3.32 eV at a charge of 0. By these runs that charge is never stable.", "H₂ is taken as no richer than at 1000 K and 1 bar, and all else is at 0 K. Steam and hydrogen's other gaseous compounds are counted only as solids at 0 K, so in a crystal that hydrogen reduces easily the true formation energy is higher. With the Fermi level less than 1.89 eV above the valence-band top, or less than 0.86 eV below the conduction-band bottom, its energy is below zero, so it would form until it had pushed the Fermi level back."]}, "run_times": {"this_property": ["Our DFT code, r²SCAN single point (34 atoms, 24 k-points): 20 s on 4 vCPUs (AMD EPYC).", "Our DFT code, HSE06 single point with band energies (34 atoms, 18 k-points, bands at 3 k-points): 2.5 min on 16 vCPUs (AMD EPYC).", "Our DFT code, r²SCAN single point with band energies (34 atoms, 75 k-points, bands at 4 k-points): 12 s on 16 vCPUs (AMD EPYC).", "Our DFT code, r²SCAN DFPT Γ-point phonons, permittivity and Born charges with their ground state (34 atoms, 24 k-points, further k-points of its own for the field's response): 1.7 min on 16 vCPUs (AMD EPYC).", "pydefect, finite-size charge corrections, 11 runs: 2 to 3 s each on 4 vCPUs, summing to 26 s.", "Its runs, timed or not, include those on the perfect crystal, and any on an element, but not those behind its hull of competing phases."]}}